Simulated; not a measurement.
{"formula": "NaAuCl6", "space_group": "C2/m", "property": "spin–orbit splittings at the band edges", "method": {"name": "r²SCAN with spin–orbit coupling", "program": "dft", "known_error": "In our tests on 11 semiconductors with no atom heavier than tellurium, r²SCAN's split-off energies were typically 5% under the measured ones (in Carrier and Wei, arXiv:cond-mat/0403409), while its gaps are usually too narrow, and its spin splittings have had only one test against measurement (Sakano et al., arXiv:1205.3005)."}, "notes": ["The bands, and so the gap, were made self-consistent with spin–orbit coupling, with no atom moved.", "The crystal has an inversion, which with time reversal keeps every level twofold, so no band's spins are split.", "Coordinates of k are in the reciprocal axes of the conventional cell.", "The remaining notes are on the crystal's structure and ground state.", "In our tests on compounds of Rh, Ir, Pd, Pt or Au with oxygen or a halogen, the gap in r²SCAN+rVV10 was typically 30 to 50% narrower than HSE06's, which may itself be too wide."], "values": {"r²SCAN_gap_without_the_coupling_eV": 2.01, "r²SCAN_gap_with_the_coupling_eV": 2.01, "valence_top_at": "near k = (0, 1, 0.33)", "conduction_bottom_at": "near k = (0, 0.57, 0.5)", "valence_spin_splitting_meV": 0, "valence_spin_splitting_coefficient_α_eV_Å": 0, "conduction_spin_splitting_meV": 0, "conduction_spin_splitting_coefficient_α_eV_Å": 0}, "structure": {"cell": {"a": 6.671, "b": 9.9, "c": 7.446, "beta": 111.08}, "sites": [["Na", "2a", 0, 0, 0], ["Au", "2c", 0, 0, 0.5], ["Cl", "4i", 0.4669, 0, 0.1205], ["Cl", "8j", 0.0373, 0.1651, 0.2969]], "relaxed_in": "r²SCAN+rVV10", "starting_structure": "a calculated one from the Alexandria database"}, "ground_state": {"method": "r²SCAN+rVV10", "program": "dft", "energy_above_hull_meV_per_atom": 68, "magnetic_order": "none"}, "notes_on_the_results": {"notes": ["Without the coupling, neither edge is a threefold level that lies clear of the other bands, so no split-off energy is given."]}, "run_times": {"this_property": ["r²SCAN single point, 2 runs (8 atoms): 5 s (45 k-points) and 13 s (180 k-points) on 4 vCPUs (AMD EPYC).", "r²SCAN single point with band energies, 3 runs (8 atoms, 45 k-points): from 5 s (bands at 27 k-points) to 11 s (bands at 109 k-points) on 4 vCPUs (AMD EPYC), summing to 24 s.", "r²SCAN+SOC single point with band energies (8 atoms, 45 k-points, with a search for the band edges over many further k-points): 12 s on 16 vCPUs (AMD EPYC).", "Together these used 6.0 vCPU-minutes."]}}